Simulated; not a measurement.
{"formula": "Y2ZrZn", "space_group": "P4/mmm", "property": "altermagnetism and spin splitting", "method": {"name": "r²SCAN", "program": "dft", "known_error": "Its classing of a given order agreed with a second analysis for all 137 antiferromagnets in our tests, so it is as sure as the calculated order and structure."}, "notes": ["In the calculated order, spins are opposed in all of the Zr–Zr pairs at 3.46 Å and in none at 4.90 Å. The real crystal's pattern can be another.", "The remaining notes are on the crystal's structure and ground state.", "r²SCAN can give a metal moments that are too large, or that the real one lacks, and can choose the wrong order."], "structure": {"cell": {"a": 3.463, "c": 8.43}, "sites": [["Y", "2g", 0, 0, 0.2765], ["Zr", "1c", 0.5, 0.5, 0], ["Zn", "1d", 0.5, 0.5, 0.5]], "relaxed_in": "r²SCAN", "starting_structure": "a calculated one from the Alexandria database"}, "values": {"is_altermagnet": false, "largest_spin_moment_within_a_sphere_μB": 0.65}, "ground_state": {"method": "r²SCAN", "program": "dft", "energy_above_hull_meV_per_atom": 88, "magnetic_order": "antiferromagnetic"}, "notes_on_the_results": {"notes": ["It isn't an altermagnet, since a translation takes one spin's atoms to the other's, which makes the two spins' bands the same at every k-point. None of the orders that were searched is one."]}}